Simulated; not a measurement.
{"formula": "Na2MnU2(C2O4)6·4H2O", "space_group": "P-1", "property": "refractive index and optical absorption", "method": {"name": "r²SCAN+U by independent particles, moved to HSE06's gap, without excitons, local fields, phonons or spin–orbit coupling", "program": "dft", "known_error": "We have no test on magnets, and in our tests on 54 other crystals with direct gaps over 1.2 eV, it missed the refractive index measured below the gap by 3% on average."}, "notes": ["In a magnet one shift for all transitions is crude, and those within an ion's own shell, which colour many such crystals, are missing. With uranium, spin–orbit coupling could lower the edge by anything from almost nothing to about 1.2 eV, and no value from this spectrum is corrected for that. If p, d or f levels of uranium form a band edge, spin–orbit coupling mixes them, which can brighten a weak or forbidden transition, though not one that parity forbids, and can shrink the spread between polarisations. r²SCAN+U misplaces the f levels of uranium, so the transitions from or to them are unreliable.", "Spin–orbit coupling, which is left out, splits a partly filled f shell, and may change the gap and this spectrum markedly.", "The onsets share the error of HSE06's gap. We have no test on such magnets, and in our tests on four magnetic dioxides of actinides HSE06 missed the measured gap by 0.3 eV on average.", "Coordinates of k are in the reciprocal axes of the conventional cell.", "The remaining notes are on the crystal's structure and ground state.", "The ground state's moments on uranium are the spins alone, without the orbital moments that spin–orbit coupling brings. The real moments on uranium, and their order, may be quite different, or they may vanish.", "In our tests on oxides, the gap in r²SCAN with a U missed measured ones by 0.5 eV on average, and was about as often too wide as too narrow.", "r²SCAN+U can choose the wrong magnetic order, or give one to a crystal that really has none."], "caution": "The crystal's structure or ground state is in some doubt; see the notes after the results.", "structure": {"cell": {"a": 6.466, "b": 7.861, "c": 12.796, "alpha": 75.73, "beta": 85.05, "gamma": 68.97}, "sites": [["Na", "2i", 0.2492, 0.8357, 0.2874], ["Mn", "1a", 0, 0, 0], ["U", "2i", 0.265, 0.3375, 0.3033], ["H", "2i", 0.1701, 0.2038, 0.8168], ["H", "2i", 0.2517, -0.0062, 0.8066], ["H", "2i", 0.3357, 0.0509, 0.1007], ["H", "2i", 0.4328, 0.8481, 0.0772], ["C", "2i", 0.0267, 0.5901, 0.4787], ["C", "2i", 0.1895, 0.7516, 0.7256], ["C", "2i", 0.202, 0.5845, 0.057], ["C", "2i", 0.2814, 0.5457, 0.72], ["C", "2i", 0.3081, 0.3822, 0.0418], ["C", "2i", 0.4729, 0.9317, 0.4744], ["O", "2i", 0.0167, 0.171, 0.2723], ["O", "2i", 0.0412, 0.2873, 0.4682], ["O", "2i", 0.1368, 0.5987, 0.3928], ["O", "2i", 0.1395, 0.7175, 0.9773], ["O", "2i", 0.1432, 0.466, 0.7253], ["O", "2i", 0.1947, 0.0761, 0.8567], ["O", "2i", 0.1871, 0.5971, 0.1544], ["O", "2i", 0.299, 0.9405, 0.0999], ["O", "2i", 0.3329, 0.2582, 0.131], ["O", "2i", 0.3299, 0.827, 0.7283], ["O", "2i", 0.36, 0.3528, 0.9517], ["O", "2i", 0.3855, -0.001, 0.3819], ["O", "2i", 0.4822, 0.2329, 0.4728], ["O", "2i", 0.4872, 0.4745, 0.7109]], "relaxed_in": "r²SCAN+U (U = 1.7 eV on Mn and 1 eV on uranium)", "starting_structure": "a measured one from the Crystallography Open Database"}, "values": {"refractive_index_at_long_wavelengths": 1.67, "electronic_permittivity": 2.78, "refractive_index_at_589_nm": 1.69, "refractive_index_at_589_nm_by_polarisation": {"at 28° from b": 1.66, "at 47° from a": 1.68, "at 25° from c": 1.74}, "birefringence_at_long_wavelengths": 0.074, "birefringence_at_589_nm": 0.085, "abbe_number": 33, "onset_of_direct_absorption_at_1_per_μm_eV": 3.45, "onset_above_band_gap_eV": 0.36, "onset_of_direct_absorption_at_10_per_μm_eV": 5.7, "direct_absorption_at_589_nm_per_μm": 0, "efficiency_of_an_ideal_solar_cell_0.5_μm_thick_by_direct_absorption_percent": 1.7}, "ground_state": {"method": "r²SCAN+U", "program": "dft", "energy_above_hull_meV_per_atom": 46, "magnetic_order": "ferromagnetic", "kind_of_order_is_decided_in_this_method": false}, "notes_on_the_results": {"notes": ["Every transition is moved up by 1.49 eV, which makes the least direct gap 3.10 eV, as in HSE06. That is also its band gap, to within 0.02 eV.", "The transition across r²SCAN+U's least direct gap, at the zone-boundary point k = (0.5, 0.5, 0.5), is forbidden or nearly so: its Kane energy 2|p|²/m is under 0.01 eV. No transition at that point up to 3.0 eV higher has a mean Kane energy of 1 eV.", "Direct absorption that is under 1 per μm, but can still matter in a thick piece, begins at the least direct gap of 3.10 eV.", "Some polarisation reaches 1 per μm at 3.10 eV, and each has done so by 4.04 eV. But they don't all reach it at once until 4.38 eV.", "Up to 10 eV, the mean ε₂, smoothed by 0.1 eV, has peaks of 2.2 at 6.7 eV and 3.1 at 9.7 eV.", "Sunlight (AM1.5G) offers 1.4 mA/cm² above the band gap of 3.09 eV, of which a film 500 nm thick on a mirror, with no reflection at its front, absorbs 0.7. With only the radiative loss of a perfect absorber with that gap, a film's efficiency would be 1.7%.", "The remaining notes are on the crystal's structure and ground state.", "The magnetic order is undecided, since the lowest states are too close to rank with confidence."]}, "run_times": {"this_property": ["HSE06 single point with band energies, 2 runs (53 atoms, 18 k-points, bands at 7 k-points, spin-polarised): 18 to 21 min each on 32 vCPUs (AMD EPYC).", "PBEsol+U single point, 2 runs (53 atoms, 6 k-points, spin-polarised): 39 s to 1.9 min each on 4 vCPUs (AMD EPYC).", "PBEsol+U search for the lowest filling of the orbitals (53 atoms, 6 k-points, spin-polarised, light settings): 3.9 min on 4 vCPUs (AMD EPYC).", "r²SCAN+U single point with independent-particle optics, 2 runs (53 atoms, 96 k-points, spin-polarised): 7.9 min (1 k-point for the optics, 100 empty bands) and 57 min (166 empty bands, k·p interpolation between the k-points) on 16 vCPUs.", "Together these used 38 vCPU-hours."]}}